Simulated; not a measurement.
{"formula": "Hf4BiSbAs2", "space_group": "P-6m2", "property": "relaxed structure and formation energy", "method": {"name": "r²SCAN", "program": "dft", "known_error": "On compounds other than oxides and halides in our tests, it missed measured formation enthalpies by 0.06 eV per atom and volumes by 1.6% on average. Its competing phases and elements may have used any of our builds. Put on one zero, their energies agreed within 0.13 meV per atom in nine of ten, but about one magnetic run in fifty ended in another state."}, "notes": ["A learned potential took the relaxation's first steps, and DFT finished it. No distortion of lower symmetry was looked for, except any that an order of spins or orbitals brings, so the crystal may be unstable against one.", "The values with spin–orbit coupling rest on a further run, with no atom moved. All the others leave it out.", "The hull is built from a list of measured and predicted phases of these elements, in the same method. Most of those were relaxed by a learned potential and then loosely by DFT, which in a few left the potential's cell as it was.", "In our tests the cohesive energies of 22 transition metals missed by 0.4 eV per atom on average, and a compound carries its elements' errors in proportion.", "Without spin–orbit coupling, which lowers free atoms of Tl, Pb, Bi and Po, the cohesive energy is too high.", "The states at the Fermi level are averaged over about 0.1 eV.", "A label such as Hf1 counts that element's sites, in the structure's order.", "Our list of phases has no other structure of this formula, so none was compared."], "values": {"formation_energy_eV_per_atom": -0.824, "energy_above_hull_meV_per_atom": 0, "cohesive_energy_eV_per_atom": 5.33, "band_gap_eV": 0.0, "states_at_fermi_level_per_eV_per_atom": 0.24, "unenhanced_sommerfeld_coefficient_mJ_per_K2_per_mol_of_atoms": 0.56, "density_g_per_cm3": 11.26, "volume_Å3_per_atom": 22.02, "magnetic_order": "none", "formation_energy_with_spin_orbit_eV_per_atom": -0.821, "band_gap_with_spin_orbit_eV": 0.0, "states_at_fermi_level_with_spin_orbit_per_eV_per_atom": 0.22, "dimensions_of_bonding": 3, "is_polar": false, "nearest_neighbours_Å": {"Hf–As": 2.65, "Hf–Sb": 2.93, "Hf–Bi": 3.0}, "neighbours": {"Hf1": "3 As at 2.66 Å, 3 Sb at 2.93 Å and 3 Hf at 3.59 Å", "Hf2": "3 As at 2.65 Å, 3 Bi at 3.00 Å and 3 Hf at 3.59 Å", "Bi": "6 Hf at 3.00 Å [trigonal prism]", "Sb": "6 Hf at 2.93 Å [trigonal prism]", "As": "6 Hf (3 at 2.65 and 3 at 2.66 Å) [AsHf₆ octahedron, angles 85 to 95°]"}, "shortest_distances_of_other_pairs_Å": {"Bi–Bi": 3.92, "Sb–Sb": 3.92}, "lowest_mixture_of_other_formulas": [{"formula": "Hf2BiAs", "space_group": "P6_3/mmc", "share_of_atoms": 0.5, "formation_energy_eV_per_atom": -0.728, "structure_is_from": "OQMD"}, {"formula": "Hf2SbAs", "space_group": "P6_3/mmc", "share_of_atoms": 0.5, "formation_energy_eV_per_atom": -0.921, "structure_is_by_analogy": true}], "energy_above_that_mixture_meV_per_atom": 0}, "structure": {"cell": {"a": 3.92, "c": 13.238}, "sites": [["Hf", "2g", 0, 0, 0.3591], ["Hf", "2h", "1/3", "2/3", 0.1486], ["Bi", "1a", 0, 0, 0], ["Sb", "1d", "1/3", "2/3", 0.5], ["As", "2i", "2/3", "1/3", 0.253]], "relaxed_in": "r²SCAN", "before_relaxation": {"source": "a calculated one from the Open Quantum Materials Database", "space_group": "P-6m2", "cell": {"a": 3.926, "c": 13.299}, "sites": [["Hf", "2g", 0, 0, 0.3591], ["Hf", "2h", "1/3", "2/3", 0.1491], ["Bi", "1a", 0, 0, 0], ["Sb", "1d", "1/3", "2/3", 0.5], ["As", "2i", "2/3", "1/3", 0.2533]]}}, "notes_on_the_results": {"notes": ["Through its 3 As, each Hf shares edges with 3 Hf, and corners with 9 Hf (Hf–As–Hf 95 to 180°). That count leaves out Bi and Sb.", "The formation energy is relative to hcp Hf, rhombohedral Bi, rhombohedral Sb and black As (not its usual form).", "No lower state came from starting with parallel spins.", "Its electrons could fill whole bands, but these overlap the next by at least 0.70 eV."]}, "run_times": {"relaxation_and_ground_state": ["The learned potential PET-MAD, first guess at the structure, which DFT may not use (8 atoms): 10 s on 4 vCPUs (Intel Xeon).", "r²SCAN single point, 5 runs (8 atoms): from 13 s (243 k-points, light settings) to 29 s (676 k-points) on 4 vCPUs (AMD EPYC), summing to 96 s.", "r²SCAN relaxation (8 atoms, 300 k-points, 5 steps): 27 s on 4 vCPUs (AMD EPYC).", "r²SCAN single point with band energies, 3 runs (8 atoms, 300 k-points): from 22 s (bands at 25 k-points) to 38 s (bands at 123 k-points) on 4 vCPUs (AMD EPYC), summing to 82 s.", "r²SCAN single point with band energies (8 atoms, 300 k-points, bands at 360 k-points): 28 s on 16 vCPUs (AMD EPYC).", "r²SCAN single point with density of states (8 atoms, 192 k-points, 1,536-point k-mesh for the density of states): 31 s on 4 vCPUs (AMD EPYC).", "r²SCAN+SOC single point with density of states (8 atoms, 192 k-points, 1,536-point k-mesh for the density of states): 32 s on 16 vCPUs (AMD EPYC).", "Together these used 32 vCPU-minutes."]}}